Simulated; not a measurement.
{"formula": "Ba3SrO4", "space_group": "Cmmm", "property": "point defect", "of": {"defect": "Li on Sr's site"}, "method": {"name": "DD-RSH-CAM supercell at one k-point, with the atoms held where r²SCAN left them after a search in PBEsol, and corrected for its size", "program": "VASP 6.6.1, with our DFT code for the band gap and the permittivities, and pydefect 0.10.1 for the correction", "known_error": "Four deep acceptors' levels were 0.4 to 1.2 eV deeper than measured."}, "notes": ["Charges from +1 to −1 were calculated, in a supercell of 48 atoms whose images lie 10.2 Å apart. There, at one mean-value k-point, away from Γ, VASP relaxed ten defect structures with PBEsol, and then, with r²SCAN, the best at each charge that the defect held. A relaxation stops, often at its first step in the second functional, once it is predicted to gain under 4 meV more in the first or 8 meV in the second, and that gain is counted. One that runs out of steps may have up to 50 meV left. The size correction (after Kumagai and Oba) uses a static permittivity of 49 to 64 by axis.", "VASP then ran DD-RSH-CAM on four of the defect's structures and on the perfect cell, with the atoms held. Those are the states that were stable in r²SCAN or might become so, and the hybrid hasn't tested any other charge. The valence-band top is the perfect cell's highest level, moved by r²SCAN's step from its k-point to the true top, and the gap of 4.7 eV is DD-RSH-CAM's by our DFT code. DD-RSH-CAM's share of exact exchange falls from 100% at short range to 26% at long range, which is the inverse of the crystal's electronic permittivity, and is half way between at 0.4 Å.", "This Li has no valence electron left to give once the defect's charge is −1, so at +1 the further holes are on the host's atoms. Only the nearest neighbours are listed, so longer bonds may be left out.", "In our tests on nine oxides of Zn, Cd or main-group metals, DD-RSH-CAM's gap was always wider than the measured one, by 0.7 eV on average. So this gap may be too wide, and levels may lie nearer one edge or both than is given.", "The remaining notes are on the crystal's structure and ground state.", "The gap in r²SCAN is typically 20 to 30% too narrow, by our tests."], "caution": "Some of these results are doubtful; see the notes after them.", "structure": {"cell": {"a": 7.719, "b": 10.903, "c": 3.853}, "sites": [["Ba", "2a", 0, 0, 0], ["Ba", "4f", 0.25, 0.25, 0.5], ["Sr", "2b", 0.5, 0, 0], ["O", "4h", 0.2595, 0, 0.5], ["O", "4i", 0, 0.2559, 0]], "relaxed_in": "r²SCAN", "starting_structure": "a calculated one from the Alexandria database"}, "values": {"host_band_gap_eV": 4.72, "stable_charges": [1, -1], "further_charges_may_be_stable": true, "transition_levels": [{"charges": "+1/-1", "above_valence_band_eV": 1.41, "below_conduction_band_eV": 3.31}]}, "ground_state": {"method": "r²SCAN", "program": "our DFT code", "energy_above_hull_meV_per_atom": 24, "magnetic_order": "none"}, "notes_on_the_results": {"notes": ["As the Fermi level rises through the gap, the defect's charge goes from +1 to −1. (+1/−1) lies 1.41 eV above the valence-band top and 3.31 eV below the conduction-band bottom. It takes more than one electron at once, but there the charge 0 lies 0.09 eV higher, so near that a negative U isn't shown.", "Counting from the valence-band top, the study from r²SCAN's energies, in HSE06's gap of 3.4 eV, has (+1/0) at 0.29 eV; (0/−1) at 0.38 eV. That puts (+1/0) 3.11 eV and (0/−1) 3.01 eV below HSE06's conduction-band bottom. That study's energy at a charge of 0 isn't plain r²SCAN's, whose self-interaction tends to spread a carrier. The trapped hole's energy is taken from its orbital, as calculated in the same structure without that carrier.", "At a charge of −1, it has 3 O at 2.00 to 2.58 Å, where Sr had 6 O at 2.67 Å (of which 3 O are now 3.44 to 3.69 Å away), and lies 0.9 Å off the site. At a charge of +1, it has 3 O at 1.94 to 2.24 Å, where Sr had 6 O at 2.67 Å (of which 3 O are now 3.00 to 3.71 Å away), and lies 0.9 Å off the site, and one O atom has moved 2.9 Å off its site, and two O have formed a bond of 1.49 Å.", "At a charge of +1, DD-RSH-CAM leaves a force of 1.2 eV/Å, net of any in the perfect cell, on an atom, so that state might gain up to some tenths of an eV by relaxing. With self-interaction taken out, the study in r²SCAN traps a hole 0.38 eV from the valence-band top, at a charge of 0. Methods can differ by half an eV or more on such a carrier, even on one structure."]}, "run_times": {"this_property": ["Our DFT code, r²SCAN DFPT permittivity and Born charges with their ground state (8 atoms, 96 k-points, further k-points of its own for the field's response): 14 s on 16 vCPUs (AMD EPYC).", "Our DFT code, RPA@r²SCAN dielectric matrix at one q-point with its ground state (8 atoms, 2 k-points, 676 empty bands, 150 eV screening cutoff): 8 s on 16 vCPUs (AMD EPYC).", "Our DFT code, DD-RSH-CAM single point (8 atoms, 54 k-points): 26 s on 16 vCPUs (AMD EPYC).", "Our DFT code, DD-RSH-CAM's screened stand-in single point with band energies (8 atoms, 54 k-points, bands at 1 k-point): 34 s on 16 vCPUs (AMD EPYC).", "Our DFT code, r²SCAN single point (8 atoms, 54 k-points): 5 s on 4 vCPUs (AMD EPYC).", "Our DFT code, HSE06 single point with band energies (8 atoms, 54 k-points, bands at 1 k-point): 27 s on 16 vCPUs (AMD EPYC).", "Our DFT code, r²SCAN single point with band energies (8 atoms, 128 k-points, bands at 4 k-points): 7 s on 4 vCPUs (AMD EPYC).", "Our DFT code, r²SCAN DFPT Γ-point phonons, permittivity and Born charges with their ground state (8 atoms, 96 k-points, further k-points of its own for the field's response): 20 s on 16 vCPUs (AMD EPYC).", "pydefect, finite-size charge corrections, 19 runs: 2 to 3 s each on 4 vCPUs (AMD EPYC), summing to 43 s.", "Its runs, timed or not, include those on the perfect crystal, and the semilocal search for the defect's structures."]}}